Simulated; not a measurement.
{"formula": "AgInSe2", "space_group": "I-42d", "property": "point defect", "of": {"defect": "Se on In's site"}, "method": {"name": "r²SCAN+rVV10 supercell at one k-point, searched from several starting structures in PBEsol, corrected for its size, and set against HSE06's band edges", "program": "VASP 6.6.1, with our DFT code for the band edges and the permittivity, and pydefect 0.10.1 for the correction", "known_error": "This sort of defect wasn't checked systematically, but donors' levels deeper than 0.1 eV were 0.4 eV from measured ones on average, and anion vacancies' 0.6 eV; formation energies were 0.5 eV off for Schottky and Frenkel pairs, nearly all in halides, and a like calculation of neutral oxygen vacancies was 0.8 eV off."}, "notes": ["The remaining notes are on the crystal's structure and ground state.", "r²SCAN+rVV10 puts Cu's and Ag's filled d levels too high, so such a compound's gap is typically 0.6 to 1.1 eV too narrow, and can close."], "caution": "Some of these results are doubtful; see the notes after them.", "values": {"host_band_gap_eV": 0.93, "stable_charges": [1, 0, -1], "transition_levels": [{"charges": "+1/0", "above_valence_band_eV": 0.39, "below_conduction_band_eV": 0.55}, {"charges": "0/-1", "above_valence_band_eV": 0.71, "below_conduction_band_eV": 0.22}], "formation_energy_with_fermi_level_at_valence_band_top_eV": {"+1": 1.24, "0": 1.63, "-1": 2.34}, "formation_energy_with_fermi_level_in_mid_gap_eV": 1.63, "growth_for_these_energies": {"favours_the_defect": "most", "chemical_potentials_from_elements_at_0_K_eV": {"Se": 0.0, "In": -1.73}, "in_equilibrium_with": ["elemental Se", "solid AgSe₂ (structure by analogy)"]}, "opposite_growth": {"chemical_potentials_from_elements_at_0_K_eV": {"Se": -0.59, "In": -0.82}, "in_equilibrium_with": ["elemental Ag", "solid AgIn₃Se₅ (structure by analogy)"], "adds_to_formation_energy_eV": 1.5}, "unpaired_electrons": {"+1": 0, "0": 1, "-1": 0}, "capture_of_a_carrier": {"charge_before": 1, "captures": "electron", "zero_phonon_line_eV": 0.55, "relaxation_energy_eV": 0.74, "mean_phonon_energy_meV": 16, "huang_rhys_factor": 47.1, "classical_barrier_to_nonradiative_capture_eV": 0.01, "emission_peak_if_radiative_eV": null, "emission_width_at_300_K_eV": null}}, "structure": {"cell": {"a": 6.117, "c": 11.803}, "sites": [["Ag", "4a", 0, 0, 0], ["In", "4b", 0, 0, 0.5], ["Se", "8d", 0.2555, 0.25, 0.125]], "relaxed_in": "r²SCAN+rVV10", "starting_structure": "a measured one from the Crystallography Open Database"}, "ground_state": {"method": "r²SCAN+rVV10", "program": "our DFT code", "energy_above_hull_meV_per_atom": 0, "magnetic_order": "none"}, "notes_on_the_results": {"notes": ["Charges from +3 to −1 were calculated, in a supercell of 48 atoms whose images lie 11.3 Å apart. There, at one mean-value k-point, away from Γ, VASP relaxed 15 defect structures with PBEsol, and then, with r²SCAN+rVV10, the best at each charge that the defect held. A relaxation stops, often at its first step in the second functional, once it is predicted to gain under 4 meV more in the first or 8 meV in the second, and that gain is counted. One that runs out of steps may have up to 50 meV left. The size correction (after Kumagai and Oba) uses a static permittivity of 10.5 to 11.1 by axis, from our DFT code's perturbation theory with r²SCAN. That functional gives this crystal a direct gap of only 0.41 eV, so the permittivity is a rough one, from a coarse k-mesh that avoids the points of high symmetry.", "Aligned by the mean electrostatic potential, HSE06's valence-band top lies 0.35 eV below r²SCAN+rVV10's, and its conduction-band bottom 0.24 eV above r²SCAN+rVV10's, whose gap is 0.35 eV with the supercell's settings. Unless it is said below, a deep level stays put while those edges move, so its depth changes by that edge's shift.", "At a charge of +1, it has 4 Se at 2.60 Å, where In had 4 Se at 2.60 Å. At a charge of 0, with one unpaired electron and 67% of the atoms' spin on two Se, it has 4 Se at 2.55 to 3.08 Å, where In had 4 Se at 2.60 Å, and lies 0.7 Å off the site. At a charge of −1, it has 3 Se at 2.52 to 2.62 Å, where In had 4 Se at 2.60 Å, and lies 1.0 Å off the site.", "At a charge of +1 the defect can capture an electron from the conduction-band bottom, which frees 0.55 eV. The atoms then move, by 7.3 amu^½ Å in mass-weighted distance, and give 0.74 eV to phonons, which is more than that, so it gives off no light. Of that relaxation, 0.06 eV is the correction for the cell's size, mostly for the ions' polarisation beyond it. The motion and its forces are only those within the cell. By the forces that set off that motion, the phonons' mean energy is 16 meV, and so the Huang–Rhys factor is 47. The two states' parabolas cross 0.01 eV up, which is the classical barrier to capture without light. Any error in HSE06's gap passes into these energies. Stiff modes rule the phonons' mean energy, so the Huang–Rhys factor is a lower bound. In our tests in GaN, this method's emission peaks were 0.15 to 0.9 eV too low.", "Not every starting structure settled in the search for a distortion that traps an electron at a charge of +1, so a lower state at a charge of 0 may have been missed.", "These further numbers aren't settled. At a charge of 0 the search for a trapped electron found one that is bound by 0.43 eV, but its level reached the gap's other edge, where this method can't follow it. The distortion that traps the electron costs 0.26 eV, so that its light would peak at 0.24 eV.", "The level (0/−1) lies inside r²SCAN's own conduction band, and would leave the gap if it moved with that edge to HSE06's. Only the nearest neighbours are listed, so longer bonds may be left out."]}, "run_times": {"this_property": ["Our DFT code, r²SCAN single point, 2 runs (8 atoms): 8 s (75 k-points) and 14 s (200 k-points) on 4 vCPUs.", "Our DFT code, r²SCAN single point with band energies, 3 runs (8 atoms, 5×5×5 k-mesh): from 10 s (bands at 3 k-points) to 20 s (bands at 70 k-points) on 4 vCPUs (AMD EPYC), summing to 40 s.", "Our DFT code, HSE06 single point, 2 runs (8 atoms, 75 k-points): 35 to 37 s each on 16 vCPUs (AMD EPYC).", "Our DFT code, r²SCAN DFPT permittivity and Born charges with their ground state (8 atoms, 75 k-points): 2.3 min on 16 vCPUs (AMD EPYC).", "Our DFT code, r²SCAN DFPT Γ-point phonons with their ground state (8 atoms, 75 k-points): 11 min on 16 vCPUs (AMD EPYC).", "pydefect, finite-size charge corrections, 22 runs: 2 to 3 s each on 4 vCPUs (AMD EPYC), summing to 58 s.", "Its runs, timed or not, include those on the perfect crystal, and any on an element, but not those behind its hull of competing phases."]}}